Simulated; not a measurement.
{"formula": "BaMn6O12", "space_group": "C2/m", "property": "Bader charges", "method": {"name": "r²SCAN+U (U = 1.7 eV on Mn), with Bader's analysis of the density", "program": "our DFT code", "known_error": "In our tests on over 100 crystals, our DFT code's and VASP's mean charges of an element differed by 0.01 e in the median, and by about 0.3 e at most, in perchlorates, where our DFT code's match a calculation with all the electrons."}, "notes": ["Sites are numbered by element in the order of the structure's list, and are given only where an element's atoms differ by 0.05 e or more.", "A Bader charge is not an oxidation state: in a salt it's usually smaller, and in an alloy it also counts how the atoms share the space.", "Our own script averages the atoms' charges, and gives any maximum of the density on a bond between two like atoms of a non-metal or metalloid to those atoms.", "The remaining notes are on the crystal's structure and ground state.", "In our tests on oxides, the gap in r²SCAN with a U missed measured ones by 0.5 eV on average, and was about as often too wide as too narrow.", "r²SCAN+U can choose the wrong magnetic order, or give one to a crystal that really has none."], "caution": "The crystal's structure or ground state is in some doubt; see the notes after the results.", "values": {"mean_charges_e": {"Ba": 1.69, "Mn": 1.96, "O": -1.12}, "charges_of_unlike_sites_e": {"Mn1": 1.89, "Mn2": 1.88, "Mn3": 2.0, "Mn4": 2.01, "O1": -1.07, "O2": -1.14, "O3": -1.15, "O4": -1.08, "O5": -1.13, "O6": -1.12, "O7": -1.13, "O8": -1.13}, "mean_basin_volumes_Å3": {"Ba": 24.8, "Mn": 7.0, "O": 12.0}}, "structure": {"cell": {"a": 13.861, "b": 8.612, "c": 9.688, "beta": 132.92}, "sites": [["Ba", "4g", 0, 0.2198, 0], ["Mn", "4i", 0.157, 0, 0.8126], ["Mn", "4i", 0.3529, 0, 0.5163], ["Mn", "8j", 0.1447, 0.1649, 0.4717], ["Mn", "8j", 0.1676, 0.336, 0.8193], ["O", "4i", 0.1425, 0, 0.5921], ["O", "4i", 0.1399, 0, 0.3346], ["O", "4i", 0.206, 0, 0.0759], ["O", "4i", 0.4468, 0, 0.2715], ["O", "8j", 0.0416, 0.1756, 0.7287], ["O", "8j", 0.1529, 0.326, 0.6124], ["O", "8j", 0.1654, 0.3369, 0.3623], ["O", "8j", 0.2096, 0.3359, 0.0563]], "relaxed_in": "r²SCAN+U (U = 1.7 eV on Mn)", "starting_structure": "a calculated one from the Materials Project"}, "ground_state": {"method": "r²SCAN+U", "program": "our DFT code", "energy_above_hull_meV_per_atom": 0, "magnetic_order": "antiferromagnetic"}, "notes_on_the_results": {"notes": ["The remaining notes are on the crystal's structure and ground state.", "In its magnetic order, a distortion shifts atoms by up to 0.02 Å, which is averaged out in the structure that is given."]}, "run_times": {"this_property": ["Our DFT code, r²SCAN+U single point with Bader charges (76 atoms, 48 k-points, spin-polarised): 5.3 min on 16 vCPUs (AMD EPYC)."]}}